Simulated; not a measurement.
{"formula": "Ga2S3", "space_group": "I4_1md", "property": "Raman spectrum", "method": {"name": "harmonic modes at Γ, from force constants by displacements in r²SCAN+rVV10, and Born charges and Raman tensors by perturbation theory in r²SCAN, with Placzek's formula for a powder's areas at 532 nm and 300 K, off resonance", "program": "The DFT code, with our own scripts for the modes, their symmetries and their areas", "known_error": "In our tests on 40 insulators, half of 110 measured Raman lines were met within 1.4%, and nine in ten within 7%; the line of largest area was the one that is measured strongest in 8 of 10 crystals (whose spectra we took from memory), and no efficiency was set against a measured one."}, "notes": ["Strongest means of largest area. Widths aren't calculated, and a narrow line may stand taller.", "Only a few kinds of bond are examined in naming a mode's motion, so it may also stretch others.", "Polar modes are given at their transverse frequencies, with only the Raman area that is scattered within about 15 cm⁻¹ of those. Their longitudinal and oblique waves scatter at other frequencies, and are left out of the lines, the total and the shares.", "Stability away from Γ wasn't calculated.", "The remaining notes are on the crystal's structure and ground state.", "The gap in r²SCAN+rVV10 is typically 20 to 30% too narrow, by our tests."], "caution": "The crystal's structure or ground state is in some doubt; see the notes after the results.", "structure": {"cell": {"a": 6.737, "c": 10.522}, "sites": [["Ga", "8b", 0, 0.2333, 0], ["S", "4a", 0, 0, 0.6258], ["S", "8b", 0, 0.2493, 0.2165]], "relaxed_in": "r²SCAN+rVV10", "starting_structure": "a calculated one from the Alexandria database"}, "values": {"lines_allowed_by_symmetry": 18, "strongest_line_cm-1": 306, "strongest_line_percent_of_area": 51, "strongest_line_efficiency_1e-9_per_cm_per_sr": 640, "total_efficiency_1e-9_per_cm_per_sr": 1300, "lines": [{"frequency_cm-1": 69, "symmetry": "B2", "area_percent_of_strongest": 4, "kinetic_energy_and_motion": "Ga 73%, S 27%"}, {"frequency_cm-1": 78, "symmetry": "E", "area_percent_of_strongest": 1, "kinetic_energy_and_motion": "Ga 63%, S 37%"}, {"frequency_cm-1": 88, "symmetry": "E", "area_percent_of_strongest": 10, "kinetic_energy_and_motion": "S 73%, Ga 27%"}, {"frequency_cm-1": 118, "symmetry": "B1", "area_percent_of_strongest": 1, "kinetic_energy_and_motion": "Ga 56%, S 44%"}, {"frequency_cm-1": 126, "symmetry": "E", "area_percent_of_strongest": 3, "kinetic_energy_and_motion": "S 51%, Ga 49%"}, {"frequency_cm-1": 170, "symmetry": "A1", "area_percent_of_strongest": 6, "kinetic_energy_and_motion": "Ga 70%, S 30%"}, {"frequency_cm-1": 232, "symmetry": "B1", "area_percent_of_strongest": "<1", "kinetic_energy_and_motion": "Ga 75%, S 25%"}, {"frequency_cm-1": 255, "symmetry": "B2", "area_percent_of_strongest": 3, "kinetic_energy_and_motion": "S 73%, Ga 27%; stretches Ga–S"}, {"frequency_cm-1": 275, "symmetry": "E", "area_percent_of_strongest": 2, "kinetic_energy_and_motion": "S 70%, Ga 30%; stretches Ga–S"}, {"frequency_cm-1": 306, "symmetry": "A1", "area_percent_of_strongest": 100, "kinetic_energy_and_motion": "S 94%"}, {"frequency_cm-1": 324, "symmetry": "E", "area_percent_of_strongest": 5, "kinetic_energy_and_motion": "S 63%, Ga 37%; stretches Ga–S"}, {"frequency_cm-1": 341, "symmetry": "B1", "area_percent_of_strongest": "<1", "kinetic_energy_and_motion": "S 82%, Ga 18%"}, {"frequency_cm-1": 341, "symmetry": "B1", "area_percent_of_strongest": 3, "kinetic_energy_and_motion": "S 68%, Ga 32%; stretches Ga–S"}, {"frequency_cm-1": 342, "symmetry": "E", "area_percent_of_strongest": 18, "kinetic_energy_and_motion": "S 90%; stretches Ga–S"}, {"frequency_cm-1": 346, "symmetry": "A1", "area_percent_of_strongest": 21, "kinetic_energy_and_motion": "S 84%, Ga 16%; stretches Ga–S"}, {"frequency_cm-1": 390, "symmetry": "E", "area_percent_of_strongest": 3, "kinetic_energy_and_motion": "S 75%, Ga 25%; stretches Ga–S"}, {"frequency_cm-1": 392, "symmetry": "A1", "area_percent_of_strongest": 7, "kinetic_energy_and_motion": "S 52%, Ga 48%; stretches Ga–S"}, {"frequency_cm-1": 411, "symmetry": "B1", "area_percent_of_strongest": 8, "kinetic_energy_and_motion": "S 82%, Ga 18%; stretches Ga–S"}], "optical_modes_by_where_symmetry_allows_them": {"Raman": "5B1 + 2B2", "Raman and infrared": "4A1 + 7E", "neither Raman nor infrared": "2A2"}, "mean_electronic_permittivity": 4.69}, "measured": ["Measured on Ga2S3 (γ, F-43m): electronic permittivity 5.8 (298 K, infrared reflectivity)."], "ground_state": {"method": "r²SCAN+rVV10", "program": "dft", "energy_above_hull_meV_per_atom": 31, "magnetic_order": "none"}, "notes_on_the_results": {"notes": ["In the vibration at 306 cm⁻¹, with the largest move of an atom taken as 0.1 Å, the first-order changes of length include 0.00 to +0.09 Å for Ga–S (2.22 to 2.33 Å long, and changing most at 2.28).", "For the three strongest lines, the sites with at least 15% of the kinetic energy are: S2 (53%) and S1 (41%) in the A1 line at 306 cm⁻¹; S2 (78%) and Ga (16%) in the A1 line at 346 cm⁻¹; S2 (84%) in the E line at 342 cm⁻¹. An element's sites are numbered in the structure's order.", "The remaining notes are on the crystal's structure and ground state.", "The crystal lies 31 meV per atom above another structure of this formula, a measured one (COD 8101056) in space group Cc."]}, "run_times": {"this_property": ["r²SCAN+rVV10 finite-difference Γ-point phonons with their ground state (10 atoms, 75 k-points): 42 s on 16 vCPUs (AMD EPYC).", "r²SCAN DFPT permittivity and Born charges with their ground state (10 atoms, 75 k-points, further k-points of its own for the field's response): 14 s on 16 vCPUs (AMD EPYC).", "r²SCAN DFPT Raman tensors and χ⁽²⁾ with their ground state (10 atoms, 3×3×3 k-mesh, 5×5×5 k-mesh for the density and further k-points of its own for the field's response): 99 s on 16 vCPUs (AMD EPYC).", "Together these used 41 vCPU-minutes."]}}